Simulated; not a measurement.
{"step": "TiCpCl* → TiCl* + (Cp)*", "abbreviations": {"Cp": "cyclopentadienyl, C5H5"}, "face": "Ti₅Si₃(0001)", "about": "Part of a network of reactions for the thermal atomic layer deposition of Ti5Si3 on itself. The slab was cut from the crystal at rev-vdW-DF2's lattice (a = 7.444, c = 5.105 Å), and is 7.7 Å thick, with its lowest 53% of atoms held and Si and Ti outermost. In rev-vdW-DF2 it had the lowest surface energy of 13 endings of 3 low-index faces that aren't polar, each in its smallest cell, at chemical potentials midway between those of the film's equilibria with its two neighbouring solids. It's a magnet in rev-vdW-DF2, with up to 0.3 μB on an atom, and the learned potentials that proposed its structures take no spin. In rev-vdW-DF2's tests of this slab with Cl, CO and an adatom, a finer k-mesh than the energies' moved an energy of adsorption by up to 0.005 eV (0.2%), and more held layers by 0.08 eV (3.8%), where the percentages are of those energies' mean size. The moments lie in the slab's held underside, and the calculated crystal has none. They vary by a few μB a cell with the method and the k-mesh, at little cost in energy. r²SCAN+rVV10 would make the clean slab a stronger magnet, and 10 meV an atom lower than without spin, but that state isn't used.", "method": "Plane-wave PAW DFT in our DFT code. rev-vdW-DF2 made the structures and vibrations, from starts that learned potentials proposed, and r²SCAN+rVV10, optB88-vdW and RPBE are single points on those structures. optB88-vdW is close kin to rev-vdW-DF2, so their agreement shows little, and RPBE has no dispersion, so it binds large fragments too weakly. A star marks what is adsorbed. Each fragment is alone in its cell on a clean face, where a film that grows is crowded and rough. Energies are electronic, with no zero-point energy unless they say so. The slab is Ti54Si36, with its lowest 48 atoms held, in a cell of 1.44 nm² by 25 Å, with a dipole correction. Its k-mesh is 2×2 shifted for structures and 3×3 shifted for energies, which are extrapolated from a Gaussian smearing of 0.2 eV. Each energy had a search for lower electronic states. rev-vdW-DF2's also tested for a magnet, and the other methods have spin only where it found one. Wavenumbers are with the slab held still, so by the reduced mass the stretch of a bond to one of its atoms is too low, by up to about half where that atom is much the lighter. Reactants and products are each at their lowest found, and apart, from runs that aren't among those timed here. Atoms count as bonded within 1.22 times the sum of their covalent radii plus 0.1 Å, and hollows of different stacking aren't told apart.", "search": "The learned potential PET-MAD began 32 scans, and refined the lowest, which it also tried at 24 other places. Another learned potential climbed from 32 copies of the lowest tops. DFT tried 3 of the lowest paths, and a lower one may exist. Moves between sites and conformers are taken to be faster than the step. One calculator jumped between all these structures, which is the likely cause of any warning on its trajectory's energy.", "known_errors": ["Against 15 barriers of small molecules on Ru, Rh, Ir and NiAl, derived from measurements (three are those of functionals that match molecular beams, one of them RPBE), the mean absolute error was 0.41 eV (46% of the mean size) in rev-vdW-DF2, 0.50 (55%) in r²SCAN+rVV10, 0.35 (39%) in optB88-vdW and 0.16 (18%) in RPBE. On average rev-vdW-DF2 put the 7 from the gas 0.56 eV (77%) too low, the 5 splittings on the surface 0.29 eV (31%) too low and the 3 recombinations 0.28 eV (22%) too high. In rev-vdW-DF2, 29 differences between them of over 0.2 eV (0.87 on average) were 58% off, and 86% had the right sign. So rev-vdW-DF2 missed our pass mark (0.2 eV and 25%, with differences under 50% off and 85% right in sign). RPBE met it. Trends between faces are barely tested. No measured case had a halogen, a precursor or a large ligand, or was on Mo or a silicide.", "In all 26 whole reactions that were checked against tabulated enthalpies (of metal halides, carbonyls and RuO₄), all four methods put the way from the gaseous precursor to the film too far uphill, by a mean 1.6 to 1.9 eV a molecule (47% to 57% of the mean size). Their spread doesn't show this error, and how it's shared among the steps is unknown.", "A random 162 steps were searched again on PET-MAD alone, about three times as hard and from another seed. In rev-vdW-DF2 its top was over 0.1 eV lower (about 14% of a typical barrier) in 24, and that much higher in 11. Only 10 of the lower ones were converged saddles that lead to the products, and those were at most 0.5 eV lower.", "As a test of the program alone, VASP made r²SCAN+rVV10 single points on the same structures for 1099 steps of smaller fragments without spin. Its barriers differed from our DFT code's by a mean 0.004 eV (0.6% of their mean size), and by at most 0.03."], "outcome": "The top is a saddle that was converged on DFT's forces, with a negative curvature along its mode. DFT relaxations from its two sides gave the structures before and after it. Those could stop at 0.05 eV/Å, so either may be a shelf and no true minimum.", "top_above_the_reactants_eV": {"rev-vdW-DF2": 0.69, "r²SCAN+rVV10": 0.83, "optB88-vdW": 0.78, "RPBE": 0.85, "range": "0.16 eV, 20% of their mean size (0.14 eV without RPBE)"}, "reaction_energy_eV": {"rev-vdW-DF2": 0.27, "r²SCAN+rVV10": 0.42, "optB88-vdW": 0.31, "RPBE": 0.18, "range": "0.24 eV, 81% of their mean size (0.15 eV without RPBE)", "signs": "agree"}, "rates": {"about": "By transition-state theory, at kT/h over the highest in free energy of the top and the two sides, with no tunnelling, diffusion or count of equivalent paths. Where two fragments meet, a constant is per site, and is to be multiplied by both coverages. The adsorbate's atoms vibrate harmonically on a rigid slab, with imaginary modes and those under 50 cm⁻¹ raised to that, which understates the entropy of what is loosely bound.", "°C": [200, 300, 400], "forward": {"rev-vdW-DF2_zero_point_change_to_the_top_eV": -0.01, "rev-vdW-DF2_prefactor_over_the_top_at_300_°C_per_s": "1.1e+13", "log10_rate_constant_per_s": {"rev-vdW-DF2": [5.8, 7.1, 8.0], "r²SCAN+rVV10": [4.3, 5.9, 7.0], "optB88-vdW": [4.9, 6.3, 7.4], "RPBE": [4.1, 5.7, 6.8], "range": [1.7, 1.4, 1.2], "range_without_RPBE": [1.5, 1.2, 1.0]}}, "backward": {"rev-vdW-DF2_zero_point_change_to_the_top_eV": -0.08, "rev-vdW-DF2_prefactor_over_the_top_at_300_°C_per_s": "3.1e+12", "log10_rate_constant_per_s": {"rev-vdW-DF2": [8.8, 9.5, 10.0], "r²SCAN+rVV10": [8.9, 9.6, 10.1], "optB88-vdW": [8.4, 9.1, 9.7], "RPBE": [6.1, 7.3, 8.1], "range": [2.8, 2.3, 2.0], "range_without_RPBE": [0.5, 0.5, 0.4]}}}, "in_rev-vdW-DF2": {"apart": {"TiCpCl*": "Ti to 2 Si and 3 Ti; C to 1 Ti (×2); C to 3 Ti; H to 1 Ti; Cl to 1 Ti", "TiCl*": "Ti to 3 Si and 4 Ti; Cl to 1 Ti", "(Cp)*": "C to 2 Ti (×2); C to 1 Ti (×3)"}, "along_the_path": {"before": {"eV_against_the_top_on_the_structures_mesh": -0.23, "parting_Ti1–C10_Å": 2.53, "bonded": "Ti to 3 Si and 3 Ti; C to 1 Ti (×2); C to 2 Ti (×2); Cl to 1 Ti"}, "top": {"eV_against_the_top_on_the_structures_mesh": 0.0, "parting_Ti1–C10_Å": 2.7, "bonded": "Ti to 3 Si and 4 Ti; C to 1 Ti (×2); C to 2 Ti (×2); C to 3 Ti; Cl to 1 Ti"}, "after": {"eV_against_the_top_on_the_structures_mesh": -0.34, "parting_Ti1–C10_Å": 3.82, "bonded": "Ti to 3 Si and 4 Ti; C to 1 Ti (×3); C to 2 Ti (×2); Cl to 1 Ti"}}, "at_the_top": {"bonds_to_the_slab_Å": {"Ti1–Ti(s)": [2.54, 2.93, 3.08, 3.37], "Ti1–Si(s)": [2.56, 2.62, 2.69], "C2–Ti(s)": [2.37], "C4–Ti(s)": [2.31], "C6–Ti(s)": [2.38, 2.5], "C8–Ti(s)": [2.3, 2.52, 2.65], "C10–Ti(s)": [2.43, 2.65], "Cl12–Ti(s)": [2.48]}, "own_bonds_Å": {"C2–C4": 1.4, "C4–C6": 1.44, "C6–C8": 1.49, "C2–C10": 1.48, "C8–C10": 1.51, "Ti1–Cl12": 2.45}, "bader_charge_e": -0.76, "bader_charges_e": {"Ti1": 1.09, "C2": -0.15, "C4": -0.13, "C6": -0.31, "C8": -0.43, "C10": -0.35, "Cl12": -0.69}, "work_function_eV": {"clean": 4.54, "with_it": 4.15}, "d_band_centre_of_the_bonded_atoms_when_clean_eV": 0.99, "moment_of_the_cell_μB": {"clean": 2.07, "with_it": 3.61}, "largest_move_of_a_slab_atom_Å": 0.32, "wavenumbers_cm-1": "35 79 99 125 137 158 175 224 228 291 297 300 451 519 690 729 747 764 791 850 879 896 964 984 1022 1062 1128 1207 1264 1329 1404 2631 2975 3024 3125 3141", "structure_Å": "Ti1 0.00 0.00 1.22; C2 3.14 -1.73 2.10; H3 2.49 -2.56 2.38; C4 4.53 -1.69 2.23; H5 5.16 -2.51 2.57; C6 5.02 -0.40 1.82; H7 5.98 -0.01 2.18; C8 3.85 0.47 1.56; H9 3.83 1.46 2.04; C10 2.62 -0.39 1.73; H11 1.84 0.01 2.44; Cl12 -0.35 -2.07 2.47; Ti(s) -0.17 0.22 -1.30; Ti(s) -2.32 2.00 -0.19; Ti(s) 2.51 1.05 -0.22; Ti(s) -0.66 -2.61 0.08; Si(s) -2.30 -0.64 -0.02; Si(s) 0.20 2.40 0.17; Si(s) 1.56 -1.34 -0.30; Ti(s) 4.16 -1.61 -0.04; Ti(s) 5.58 0.97 -0.20"}}, "doubts": ["Some of these results are doubtful; see the notes after them."], "notes_on_the_results": {"doubts": ["TiCpCl* has no spin in r²SCAN+rVV10, which would make the slab a stronger magnet. Its energy includes rev-vdW-DF2's change with spin less the clean slab's, of -0.04 eV.", "TiCpCl* had the program's warning on its electronic state: unconfirmed state.", "TiCl* has no spin in r²SCAN+rVV10, which would make the slab a stronger magnet. Its energy includes rev-vdW-DF2's change with spin less the clean slab's, of -0.07 eV.", "(Cp)* has no spin in r²SCAN+rVV10, which would make the slab a stronger magnet. Its energy includes rev-vdW-DF2's change with spin less the clean slab's, of -0.02 eV.", "(Cp)* had the program's warning on its electronic state: unconfirmed state.", "On a rigid slab the saddle has no imaginary mode, so its lowest one is left out of the rates.", "The top has no spin in r²SCAN+rVV10, which would make the slab a stronger magnet. Its energy includes rev-vdW-DF2's change with spin less the clean slab's, of -0.05 eV.", "The top had the program's warning on its electronic state: unconfirmed state."]}, "run_times": ["a search for a fragment's poses with the learned potential PET-MAD (102 atoms): 1,143 s on 16 vCPUs (AMD EPYC).", "a search for a step's saddles with the learned potential PET-MAD (102 atoms): 1,828 s on 16 vCPUs (AMD EPYC).", "rev-vdW-DF2 search for a saddle and its ends in our DFT code, with the learned potential PET-MAD choosing the steps, 2 runs (102 atoms): 2,895 to 3,605 s each on 16 vCPUs (AMD EPYC, Intel Xeon).", "rev-vdW-DF2 relaxation of a slab in our DFT code (90 atoms): 360 s on 16 vCPUs (AMD EPYC).", "rev-vdW-DF2 single point on a slab in our DFT code, with a search for lower electronic states, 4 runs (90 to 102 atoms): 38 to 9,352 s each on 16 vCPUs (AMD EPYC, Intel Xeon).", "r²SCAN+rVV10 single point on a slab in our DFT code, with a search for lower electronic states, 2 runs (90 to 102 atoms): 334 to 912 s each on 16 vCPUs (Intel Xeon).", "optB88-vdW single point on a slab in our DFT code, with a search for lower electronic states (90 atoms): 889 s on 16 vCPUs (AMD EPYC).", "RPBE single point on a slab in our DFT code, with a search for lower electronic states (90 atoms): 1,175 s on 16 vCPUs (AMD EPYC).", "searches for saddles and their ends with a learned potential, and not DFT (102 atoms): 27 s on one shared H100.", "rev-vdW-DF2 single point on a slab in our DFT code, with a search for lower electronic states (102 atoms): 794 s on 32 vCPUs (AMD EPYC).", "optB88-vdW single point on a slab in our DFT code, with a search for lower electronic states (102 atoms): 449 s on 32 vCPUs (AMD EPYC).", "RPBE single point on a slab in our DFT code, with a search for lower electronic states (102 atoms): 265 s on 32 vCPUs (AMD EPYC).", "rev-vdW-DF2 force constants of an adsorbate by finite differences in our DFT code, 2 runs (102 atoms): 1,311 to 1,373 s each on 16 vCPUs (AMD EPYC)."]}